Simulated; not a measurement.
{"property": "capture of carriers at a defect's level", "host": "β-Si₃N₄", "formula": "Si3N4", "space_group": "P6_3/m", "defect": "an interstitial Si", "symbol": "Si_i", "level": "(-3/-4)", "method": "Every value is calculated by DFT, and not measured, in our plane-wave PAW DFT code. Each is under its method's name: the screened hybrid HSE06; DD-r²SCAN, which is r²SCAN with a share of 1/ε∞ = 0.248 of unscreened exact exchange; the middle-range hybrid HISS; or plain r²SCAN, whose gap is too narrow. The cell has 168 sites, on r²SCAN's lattice, with one mean-value k-point and smooth cutoffs centred on 480 eV (HSE06 and HISS) and 510 eV (DD-r²SCAN and r²SCAN). Each charge's start came from a search of many sites, shapes and spins in r²SCAN and HSE06. HSE06 relaxed those starts. To find two states that a downhill path joins, one charge's structure is then given the other charge and relaxed. Each method relaxed both states at those spins, and followed each along the line through the minima, with closed shells kept unpolarised. Lower electronic states were searched for at both minima's structures, and not at the other points. The points take a looser SCF tolerance than the default, which moved a test's energy by under 0.2 meV. Where the carrier leaves its orbital on the defect, the difference of the two curves is extended as a straight line. Levels have Kumagai and Oba's correction (Phys. Rev. B 89, 195205), and count from that method's own band edges. The ions beyond the cell are added, as a second vibration that a point charge displaces, to the relaxation energies, Huang–Rhys factors, light, barriers and cross-sections. Cross-sections follow Alkauskas, Yan and Van de Walle (Phys. Rev. B 90, 075202), on each method's anharmonic curves. All take HSE06's electron–phonon coupling with the bands within 26 meV of the edge, uncorrected for the cell's charge, and a point charge's Sommerfeld factor at HSE06's harmonic mean mass. That analysis is by our own code. There is no spin–orbit coupling, dispersion term, vibrational entropy or narrowing of the gap by vibrations.", "lab_check": {"result": "This kind missed most of the marks that were set before it was compared with measurements. Only its levels passed. The figures are HSE06's, mostly for Si, Ge and GaN, and no gate oxide or silicon nitride was checked.", "levels": "Passed in HSE06 and DD-r²SCAN, and missed in the other two. 55 of 57 were found, and missed by 0.13 eV on average (10% of the gap), and by up to 0.67. DD-r²SCAN's missed by 0.13, HISS's by 0.18 and r²SCAN's by 0.28. Differences within a host missed by 0.14 eV, which is 90% of their mean size, though those over 0.2 eV had the right sign in 93% of pairs. The only three in oxides (Ga₂O₃ and ZnO) were all about 0.4 eV too shallow (34 to 71% of their depth). HSE06's gaps of GaN and AlN are 8% too narrow, and the other hybrids' 5 to 16% too wide. Oxides' gaps may be further off.", "relaxation_energies": "Missed. 20 were too large by 0.17 eV on average (53% of the measured mean), as an offset and not a factor, and the other hybrids' were larger still. In GaN about 0.07 eV of that comes from how the measured ones are defined. Changes within a host were good to 28%, and those over 0.1 eV had the right sign in 96% of pairs. Ten phonon energies were 37% too low, largely as they leave out the ions beyond the cell.", "light": "Missed. All 16 energies were too low, by 0.45 eV on average (17%; DD-r²SCAN's missed by 12% and HISS's by 11%) and by up to 1.3 in ZnO, though changes over 0.2 eV within a host all had the right sign. Ten widths in GaN were within 11% on average, but their order was unreliable.", "cross_sections": "Missed badly. 30 of 44 got a value. The 16 that release under three times their relaxation energy were off by a median factor of 10, and by up to 10⁵. The other 14 were off by a median factor of about 6,000, and by up to 10¹⁰ or more, nearly all too low, as were all 7 at attractive centres.", "barriers": "Missed. The cross-sections' own had a value for only 11, which missed by 0.02 eV on average, or as much as their size. Of the 16 classical barriers on the curves, 8 were under 0.1 eV, and the rest were 0.12 to 2.3 eV. So a high barrier or a small cross-section here doesn't show that the real capture is slow."}, "known_error": "A random sample, of 69 levels of 25 defects, was repeated in HSE06 in a cell about twice as large, at one k-point. In gaps over 2 eV the levels moved by 0.3% of the gap on average, the relaxation energies by 1.5% of their mean and the barriers by 5% of theirs. In narrower gaps those were 1.3%, 7% and 27%, the last mostly in a few cases. Cross-sections typically moved under twofold, but at worst by over 10⁵ (in Ge). By the later, fuller set of those repeats, about one in nine distances between the minima, and one in seven Huang–Rhys factors, moved by 10% or more. Searching 26 crossings in all coordinates changed their barriers by about 20% of their mean, and lowered 5 by over 0.1 eV. In a small cell, VASP's HSE06 repeated 172 sums of the two relaxation energies to 0.3% of their mean in the wider gaps, and to 0.5% in the narrower. In one more it ended in another electronic state, and was 55% higher. A barrier that rests on an extended curve is rough. Searching 47 defects again, with three times the random moves, found a state that was over 0.1 eV lower at 5 of their 154 stable charges (3%), all in oxides.", "definitions": "Q is the mass-weighted distance along the straight line from the higher charge's minimum (x = 0) to the lower's (x = 1). A charge's relaxation energy is its energy at the other's structure above its own minimum. Its phonon energy is from the cell's curvature along Q about that minimum, and its Huang–Rhys factor counts the phonons in its relaxation. A barrier on the curves is the least classical energy at which the two states meet, with the carrier at its band's edge. Tunnelling or a crossing off the line can make a real activation energy far lower, and a repulsive centre's field adds to it. Marcus's is (released − λ)²/4λ, for the mean relaxation energy λ, where the two are within twofold. A capture is inverted if it releases more than the final charge's relaxation energy. Light's energies are vertical ones, between the level and that band's edge. They're given where they lie in the gap and both charges keep the carrier on the defect, and don't show that it glows. A width is at half height, for a Gaussian. It takes one vibration along the line for all those in the cell, and so is narrower than they would give wherever soft and stiff ones both take part. A cross-section is for direct capture by many phonons alone, into one final structure, and is the coefficient over √(3kT/m), with the density-of-states mass. It leaves out capture through excited or hydrogen-like states, other vibrations, Auger capture and light, so a real one can be far larger. The carrier is taken to be in its band, though many oxides trap holes by themselves. A host's atom between the sites, with an empty site beside it, has sometimes just swung aside by about 1 Å, with its bonds whole. A small v is a vacancy.", "notes_with_values_in_HSE06_unless_they_name_another_method": ["Some of these results are doubtful; see the notes after them."], "band_gap_eV": {"HSE06": 5.77, "DD-r²SCAN": 6.95, "HISS": 6.62, "r²SCAN": 4.99}, "level_above_valence_band_eV": {"HSE06": 5.54, "DD-r²SCAN": 6.26, "HISS": 6.26, "r²SCAN": 4.95}, "distance_between_the_minima_u½Å": {"HSE06": 0.98, "DD-r²SCAN": 0.94, "HISS": 0.93, "r²SCAN": 0.96}, "longest_move_of_an_atom_Å": {"HSE06": 0.07, "DD-r²SCAN": 0.06, "HISS": 0.06, "r²SCAN": 0.07}, "part_of_each_relaxation_energy_from_ions_beyond_the_cell_eV": 0.21, "states": [{"charge": -3, "net_spin_μB": 1, "structure_in_HSE06": "One Si lies between the sites, with 3 Si at 2.34 Å and 9 N at 2.73 to 3.01 Å. Only an atom's twelve nearest neighbours are counted, and others may be as near as the last.", "relaxation_energy_eV": {"HSE06": 0.64, "DD-r²SCAN": 0.66, "HISS": 0.67, "r²SCAN": 0.62}, "phonon_energy_meV": {"HSE06": 61, "DD-r²SCAN": 65, "HISS": 66, "r²SCAN": 61}, "Huang_Rhys_factor": {"HSE06": 8.7, "DD-r²SCAN": 8.5, "HISS": 8.6, "r²SCAN": 8.4}}, {"charge": -4, "net_spin_μB": 0, "structure_in_HSE06": "One Si lies between the sites, with 3 Si at 2.31 Å and 3 N at 2.74 Å.", "relaxation_energy_eV": {"HSE06": 0.62, "DD-r²SCAN": 0.64, "HISS": 0.65, "r²SCAN": 0.6}, "phonon_energy_meV": {"HSE06": 61, "DD-r²SCAN": 65, "HISS": 66, "r²SCAN": 61}, "Huang_Rhys_factor": {"HSE06": 8.4, "DD-r²SCAN": 8.3, "HISS": 8.3, "r²SCAN": 8.0}}], "electron_capture": {"reaction": "Si_i(-3) + e⁻ → Si_i(-4)", "centre": "repulsive", "energy_released_eV": {"HSE06": 0.23, "DD-r²SCAN": 0.69, "HISS": 0.37, "r²SCAN": 0.04}, "barrier_on_the_curves_eV": {"HSE06": 0.06, "DD-r²SCAN": 0.0, "HISS": 0.03}, "Marcus's_barrier_eV": {"HSE06": 0.06, "DD-r²SCAN": 0.0, "HISS": 0.03, "r²SCAN": 0.14}, "emitted_light_eV": {"DD-r²SCAN": 0.05}, "absorbed_light_that_frees_the_carrier_eV": {"HSE06": 0.87, "DD-r²SCAN": 1.35, "HISS": 1.04, "r²SCAN": 0.66}, "doubts_on_the_cross_section": "The coupling along the line is very weak, as it is where symmetry forbids it, so other vibrations, or a band just past the edge, may carry the capture. A point charge overstates the repulsion of so heavy or weakly screened a carrier.", "direct_multiphonon_cross_section_at_300_K_cm²": {"HSE06": "under 1e-24", "DD-r²SCAN": "under 1e-24", "HISS": "under 1e-24", "r²SCAN": "under 1e-24"}, "in_HSE06": {"coupling_eV_per_u½Å": 0.0014, "coupling_taken_at": "Si_i(-4)", "Sommerfeld_factor_at_300_K": 1.1e-07}}, "hole_capture": {"reaction": "Si_i(-4) + h⁺ → Si_i(-3)", "centre": "attractive", "energy_released_eV": {"HSE06": 5.54, "DD-r²SCAN": 6.26, "HISS": 6.26, "r²SCAN": 4.95}, "barrier_on_the_curves_eV": {"HSE06": "over 2.5", "DD-r²SCAN": "over 2.5", "HISS": "over 2.5", "r²SCAN": "over 2.5"}, "Marcus's_barrier_eV": {"HSE06": "over 2.5", "DD-r²SCAN": "over 2.5", "HISS": "over 2.5", "r²SCAN": "over 2.5"}, "emitted_light_eV": {"HSE06": 4.89, "DD-r²SCAN": 5.6, "HISS": 5.59, "r²SCAN": 4.33}, "its_width_at_0_K_eV": {"HSE06": 0.55, "DD-r²SCAN": 0.56, "HISS": 0.57, "r²SCAN": 0.54}, "absorbed_light_that_frees_the_carrier_eV": {"DD-r²SCAN": 6.9}, "doubts_on_the_cross_section": "In HSE06 the capture releases over three times its relaxation energy, where one vibration gives far too little, and other routes usually take over. An attractive centre often captures much faster through its hydrogen-like states.", "direct_multiphonon_cross_section_at_300_K_cm²": {"HSE06": "under 1e-24", "DD-r²SCAN": "under 1e-24", "HISS": "under 1e-24", "r²SCAN": "under 1e-24"}, "in_HSE06": {"coupling_eV_per_u½Å": 0.033, "coupling_taken_at": "Si_i(-3)", "Sommerfeld_factor_at_300_K": 82.0}}, "agreement_between_methods": {"the_level_lies": {"in the gap's upper half": "HSE06, DD-r²SCAN, HISS and r²SCAN"}, "the_lower_barrier_on_the_curves_is": {"the electron's": "HSE06, DD-r²SCAN, HISS and r²SCAN"}, "the_electron's_capture_is": {"not inverted": "HSE06, HISS and r²SCAN", "inverted": "DD-r²SCAN"}, "the_hole's_capture_is": {"inverted": "HSE06, DD-r²SCAN, HISS and r²SCAN"}, "range_of_λ_among_the_hybrids_as_percent_of_its_mean": 4}, "atoms_in_HSE06": {"orbital_that_takes_the_carrier": "By Löwdin's projections at x = 0.5 and one k-point, which can make like atoms differ, it has 68% on Si1 (mostly p), and 2% on the half of the atoms that is furthest from the defect.", "bonds_and_near_distances_that_change_most_Å_from_-3_to_-4": ["Si3–N5 1.936 → 1.987", "Si2–N6 1.936 → 1.987", "Si4–N4 1.935 → 1.985", "Si3–Si1 2.344 → 2.308", "Si4–Si1 2.344 → 2.308", "Si2–Si1 2.344 → 2.308"], "columns": "atom | place at x = 0, in Å from the defect's middle | move to x = 1, in Å | moments at x = 0 and 1, in μB", "nearest_atoms": ["Si1 | 0.00 0.00 0.00 | 0.00 0.00 0.00 | 0.53 0.00", "Si2 | -0.21 2.33 0.00 | -0.01 -0.04 0.00 | 0.02 0.00", "Si3 | 2.13 -0.99 0.00 | -0.03 0.02 0.00 | 0.02 0.00", "Si4 | -1.92 -1.35 0.00 | 0.03 0.01 0.00 | 0.02 0.00", "N1 | -1.17 2.31 -1.53 | -0.03 0.06 0.00 | 0.03 0.00", "N2 | -1.42 -2.17 -1.53 | -0.04 -0.05 0.00 | 0.03 0.00", "N3 | -1.42 -2.17 1.53 | -0.04 -0.05 0.00 | 0.03 0.00", "N4 | -3.68 -2.14 0.00 | -0.01 0.00 0.00 | 0.00 0.00", "N5 | 3.70 -2.12 0.00 | 0.01 -0.01 0.00 | 0.00 0.00", "N6 | -0.01 4.26 0.00 | 0.00 0.01 0.00 | 0.00 0.00"]}, "curves_in_HSE06": {"columns": "x | Q in u½Å | the cell's energy in eV above its own minimum, of Si_i(-3) | of Si_i(-4). Brackets mark a point that the curve leaves out, as one charge's electrons are changing their state there or before it, and a dash one that wasn't obtained.", "points": ["-2.53 | -2.47 | 2.588 | (4.537)", "-1.84 | -1.79 | 1.392 | 3.077", "-1.19 | -1.16 | 0.595 | 1.903", "-0.57 | -0.56 | 0.138 | 1.004", "0.00 | 0.00 | 0.000 | 0.416", "0.25 | 0.24 | 0.027 | 0.236", "0.50 | 0.49 | 0.108 | 0.105", "0.75 | 0.73 | 0.244 | 0.027", "1.00 | 0.98 | 0.435 | 0.000", "1.57 | 1.54 | 1.083 | 0.143", "2.17 | 2.12 | 2.073 | 0.604", "2.78 | 2.71 | 3.401 | 1.403", "3.41 | 3.33 | 5.138 | 2.602"]}, "host_crystal": {"primitive_cell_Å": ["0.0000 0.0000 -2.9061", "3.8027 -6.5865 0.0000", "-7.6055 0.0000 0.0000"], "supercell_matrix": [[0, 2, 1], [0, 1, -1], [-4, -1, 0]], "nearest_image_Å": 13.2, "means_over_directions_in_r²SCAN": {"optical_permittivity": 4.02, "static_permittivity": 7.75, "mean_longitudinal_optical_phonon_meV": 130}, "masses_of_one_band_and_valley_in_HSE06": {"electron": {"density_of_states": 0.71, "harmonic_mean": 0.47}, "hole": {"density_of_states": 1.0, "harmonic_mean": 0.96}}}, "notes_on_the_results": {"notes_with_values_in_HSE06_unless_they_name_another_method": ["This Si_i(-4) lies 0.39 eV above the lowest that was found at that charge, and so is metastable. The level between the two charges' lowest states is at 5.15 eV from the valence band's edge.", "In HSE06, DD-r²SCAN, HISS and r²SCAN the charge correction of Si_i(-4) is large or fits poorly, so the level is less sure."]}, "run_times": ["HSE06 relaxation and search for lower electronic states in our DFT code, 3 runs (169 atoms): 19 to 25 s each on one H200.", "HSE06 relaxation and search for lower electronic states in our DFT code (169 atoms): 18 s on one H100.", "HSE06 in our DFT code: both charges' relaxations, the points of both curves, and the searches for lower electronic states (169 atoms): 120 s on one H200.", "HSE06 relaxation of the perfect supercell, and band edges in the primitive cell, in our DFT code (168 atoms): 27 s on one H200.", "HSE06 electron–phonon couplings with the band edges in our DFT code (169 atoms): 90 s on one H200.", "DD-r²SCAN in our DFT code: both charges' relaxations, the points of both curves, and the searches for lower electronic states (169 atoms): 132 s on one H200.", "DD-r²SCAN relaxation of the perfect supercell, and band edges in the primitive cell, in our DFT code (168 atoms): 17 s on one H200.", "HISS in our DFT code: both charges' relaxations, the points of both curves, and the searches for lower electronic states (169 atoms): 171 s on one H100.", "HISS relaxation of the perfect supercell, and band edges in the primitive cell, in our DFT code (168 atoms): 37 s on one H200.", "r²SCAN in our DFT code: both charges' relaxations, the points of both curves, and the searches for lower electronic states (169 atoms): 391 s on 32 vCPUs (AMD EPYC).", "r²SCAN relaxation of the perfect supercell, and band edges in the primitive cell, in our DFT code (168 atoms): 12 s on 32 vCPUs (AMD EPYC)."]}